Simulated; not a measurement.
{"formula": "MoAl12", "space_group": "Im-3", "property": "Raman spectrum", "method": {"name": "harmonic modes at Γ, from force constants by perturbation theory in r²SCAN", "program": "The DFT code, with our own scripts for the modes and their symmetries", "known_error": "In our tests on 8 metals, half of 23 measured Raman lines were met within 2.1%, but three were 13 to 15% off."}, "notes": ["The lines' areas aren't calculated.", "The k-points can move a metal's low modes far: in our tests a denser mesh raised one by half in one metal, and made a large imaginary one real in another."], "caution": "Some of these results are doubtful; see the notes after them.", "values": {"lines_allowed_by_symmetry": 8, "strongest_line_cm-1": null, "strongest_line_percent_of_area": null, "strongest_line_efficiency_1e-9_per_cm_per_sr": null, "total_efficiency_1e-9_per_cm_per_sr": null, "lines": [{"frequency_cm-1": 152, "symmetry": "Tg", "kinetic_energy_and_motion": "Al 100%"}, {"frequency_cm-1": 169, "symmetry": "Ag", "kinetic_energy_and_motion": "Al 100%"}, {"frequency_cm-1": 188, "symmetry": "Tg", "kinetic_energy_and_motion": "Al 100%"}, {"frequency_cm-1": 212, "symmetry": "Eg", "kinetic_energy_and_motion": "Al 100%"}, {"frequency_cm-1": 241, "symmetry": "Tg", "kinetic_energy_and_motion": "Al 100%"}, {"frequency_cm-1": 316, "symmetry": "Tg", "kinetic_energy_and_motion": "Al 100%"}, {"frequency_cm-1": 328, "symmetry": "Eg", "kinetic_energy_and_motion": "Al 100%"}, {"frequency_cm-1": 382, "symmetry": "Ag", "kinetic_energy_and_motion": "Al 100%"}], "optical_modes_by_where_symmetry_allows_them": {"Raman": "2Ag + 2Eg + 4Tg", "infrared": "5Tu", "neither Raman nor infrared": "Au + Eu"}}, "structure": {"cell": {"a": 7.536}, "sites": [["Mo", "2a", 0, 0, 0], ["Al", "24g", 0, 0.1868, 0.3073]], "relaxed_in": "r²SCAN", "starting_structure": "a calculated one from the Materials Project"}, "ground_state": {"method": "r²SCAN", "program": "dft", "energy_above_hull_meV_per_atom": 15, "magnetic_order": "none"}, "notes_on_the_results": {"notes": ["In r²SCAN the crystal has no gap, so any laser would be in resonance.", "A separate calculation of its harmonic spectrum, by frozen waves, found no imaginary mode at its own wavevectors."]}, "run_times": {"this_property": ["r²SCAN DFPT Γ-point phonons with their ground state (13 atoms, 8×8×8 k-mesh): 3.2 min on 16 vCPUs (AMD EPYC)."]}}